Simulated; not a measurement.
{"material": "amorphous Al₆₇Ba₂₃Si₁₀ oxide", "family": "silicate glasses and oxynitrides", "design": {"base": "Al", "second": "Si", "second_percent": 10, "third": "Ba", "third_percent": 23, "fourth": null, "fourth_percent": 0, "nitrogen": 0}, "nominal_atomic_percent": {"Al": 27.52, "Ba": 9.45, "O": 58.93, "Si": 4.11}, "method": "One cell of this glass, which learned potentials quenched from the melt and DFT then relaxed. One cell's values scatter about the glass's. Springs kept the hot anions from pairing. So fast a quench leaves more disorder than a real glass has, and the composition may really crystallise or unmix. VASP then calculated the cells in r²SCAN+rVV10 at one k-point, without spin. A cell counts as relaxed if no force is over 0.15 eV/Å. A learned potential proposes how the ions follow a strain or a field, and directions in which it slides are pinned. That can leave one cell's modulus a fifth too high. The moduli are Voigt's averages, an upper bound. Neighbours are counted within 1.32 times the cation's usual distance to its three nearest anions, and their means are over the cations. The mean bond length averages each kind of bond's median. The formation energy is from the elements' crystals and molecules, whose runs had their own cutoff and k-meshes, with no correction. The electrons' responses are plain r²SCAN's. The spectrum is of independent electrons on a finer mesh, with the empty bands raised by HSE06's shift. Tauc's line is fitted where α is 30,000 to 200,000 per cm, and no gap is given where it ends well below the cells' lowest transitions. The index is at 633 nm, from ε∞ in a finite field, with that spectrum's dispersion.", "check_against_measurements": {"summary": "Against measurements on dense films and bulk glasses of oxides and oxynitrides, this method's mean error, and its root-mean-square error in a change, were: density 1% low and 5% (45 cases); Young's modulus 18% low and 21% (29 cases); index 1% high and 3% (34 cases); dielectric constant κ 3% low and 37% (76 cases); Tauc gap 13% low and 23% (31 cases, and 1 with no value). Over amorphous materials of all sorts, they were 1% high and 2% for 50 bond lengths, and 1% high and 13% for 53 coordination numbers. No formation energy or thermal conductivity was compared.", "properties": {"density": {"bar": "met", "least_change_taken_as_resolved": "12%"}, "Young's modulus": {"bar": "missed, with an error in a change of 21% (23% among films), against a bar of 11% and 64% for predicting no change", "least_change_taken_as_resolved": "26%"}, "refractive index": {"bar": "missed, with an error in a change of 4.1% among films, against a bar of 3.5% and 19% for predicting no change", "least_change_taken_as_resolved": "7%"}, "dielectric constant κ": {"bar": "missed, with an error in a change of 37% (45% among films), against a bar of 15% and 90% for predicting no change", "least_change_taken_as_resolved": "45%"}, "Tauc gap": {"bar": "missed, with an error in a change of 23%, against a bar of 9% and 39% for predicting no change", "least_change_taken_as_resolved": "26%"}, "mean bond length": {"bar": "missed, with an error in a change of 2.7% among films, against a bar of 2% and 22% for predicting no change", "least_change_taken_as_resolved": "4%"}, "mean coordination number": {"bar": "missed, with an error in a change of 13% (15% among films), against a bar of 10% and 69% for predicting no change", "least_change_taken_as_resolved": "17%"}}}, "atoms_in_the_cell": {"Al": 28, "Ba": 10, "O": 60, "Si": 4}, "density_g_per_cm3": 3.727, "youngs_modulus_gpa": 86.53, "mean_coordination": 5.0, "mean_bond_length_angstrom": 2.16, "formation_energy_ev_per_atom": -3.224, "static_dielectric_constant": 9.08, "refractive_index": 1.678, "tauc_gap_ev": 5.642, "bulk_modulus_gpa": 73.951, "shear_modulus_gpa": 33.154, "electronic_dielectric_constant": 2.768, "hse06_gap_between_levels_at_gamma_ev": 5.141, "failures": [], "structure_from_the_learned_potential": {"cubic_cell_side_angstrom": 11.269, "positions_angstrom": {"Al": [[10.997, 3.666, 1.258], [9.625, 6.52, 6.617], [6.7, 3.413, 5.223], [0.7, 5.02, 9.664], [10.49, 6.481, 2.691], [9.601, 4.099, 4.225], [3.489, 4.99, 8.89], [5.551, 10.387, 7.667], [3.748, 3.985, 3.634], [6.743, 1.683, 7.286], [2.932, 8.955, 6.895], [0.577, 7.844, 5.353], [7.474, 7.189, 1.161], [7.17, 10.805, 4.807], [1.488, 9.947, 9.567], [2.725, 0.604, 7.514], [6.801, 5.057, 3.128], [8.11, 7.661, 4.162], [0.918, 7.531, 8.418], [0.567, 11.04, 5.702], [0.024, 10.296, 3.278], [3.831, 3.0, 6.483], [5.911, 9.333, 3.059], [8.301, 6.476, 9.606], [1.77, 10.398, 0.89], [10.059, 10.041, 0.324], [9.457, 1.47, 5.574], [2.732, 4.568, 0.639]], "Ba": [[8.351, 1.079, 2.125], [7.468, 3.639, 11.021], [3.521, 0.058, 4.18], [10.664, 1.547, 9.45], [0.828, 4.01, 6.362], [4.925, 6.73, 5.648], [4.791, 7.945, 10.203], [2.567, 7.472, 2.711], [9.195, 9.605, 7.533], [4.145, 1.129, 10.394]], "O": [[2.34, 7.909, 5.637], [8.88, 7.276, 2.556], [2.655, 0.523, 1.456], [0.824, 2.481, 1.907], [4.687, 8.999, 7.092], [11.157, 3.849, 8.749], [0.817, 0.364, 4.096], [0.966, 4.515, 0.12], [6.149, 11.13, 3.385], [9.753, 5.105, 5.633], [6.939, 5.505, 1.483], [0.135, 9.18, 8.697], [8.821, 10.889, 10.626], [3.585, 5.358, 10.623], [6.427, 8.512, 1.633], [0.311, 6.869, 3.966], [5.04, 5.618, 8.271], [7.958, 2.32, 6.136], [3.113, 2.865, 0.615], [0.091, 7.05, 6.88], [6.171, 3.019, 8.417], [0.111, 6.879, 1.251], [2.125, 10.507, 6.503], [0.384, 10.615, 11.046], [9.125, 7.774, 5.536], [4.418, 0.403, 7.922], [8.991, 7.083, 8.152], [7.51, 5.066, 8.967], [10.334, 4.694, 2.659], [3.183, 2.393, 3.195], [2.743, 9.656, 10.903], [9.704, 2.794, 0.498], [10.623, 0.624, 6.669], [3.135, 5.001, 2.308], [10.349, 2.631, 4.672], [7.125, 9.087, 4.393], [0.271, 6.768, 9.913], [1.301, 9.57, 2.32], [10.013, 10.432, 2.049], [1.926, 5.746, 8.498], [7.898, 3.797, 3.825], [7.859, 0.974, 8.611], [6.651, 0.995, 11.047], [11.226, 9.477, 4.995], [5.503, 4.07, 3.797], [1.854, 0.342, 8.99], [8.748, 0.196, 4.608], [3.417, 3.418, 8.155], [6.865, 6.457, 4.122], [4.361, 8.897, 3.634], [2.46, 8.493, 8.52], [6.647, 11.118, 6.49], [3.361, 4.314, 5.336], [9.762, 8.414, 11.127], [6.437, 10.197, 9.233], [5.43, 2.33, 5.982], [9.41, 5.864, 10.907], [2.558, 1.792, 6.275], [7.197, 7.29, 10.664], [6.607, 4.756, 6.407]], "Si": [[2.354, 2.072, 1.838], [10.528, 7.022, 11.172], [7.414, 0.112, 9.935], [6.326, 4.588, 7.993]]}}, "structure_relaxed_by_dft": {"cubic_cell_side_angstrom": 11.257, "positions_angstrom": {"Al": [[10.98, 3.666, 1.249], [9.611, 6.517, 6.586], [6.679, 3.405, 5.194], [0.695, 5.015, 9.633], [10.496, 6.48, 2.691], [9.578, 4.091, 4.199], [3.48, 4.989, 8.861], [5.548, 10.378, 7.684], [3.734, 3.983, 3.619], [6.714, 1.677, 7.267], [2.936, 8.962, 6.912], [0.594, 7.843, 5.353], [7.492, 7.197, 1.131], [7.17, 10.785, 4.815], [1.48, 9.926, 9.577], [2.728, 0.636, 7.544], [6.789, 5.053, 3.099], [8.094, 7.654, 4.137], [0.924, 7.516, 8.407], [0.602, 11.062, 5.71], [0.004, 10.28, 3.306], [3.822, 3.004, 6.461], [5.919, 9.351, 3.033], [8.288, 6.47, 9.57], [1.736, 10.364, 0.925], [10.033, 10.033, 0.346], [9.448, 1.468, 5.581], [2.72, 4.525, 0.618]], "Ba": [[8.377, 1.129, 2.172], [7.436, 3.625, 10.993], [3.569, 0.076, 4.217], [10.665, 1.561, 9.459], [0.82, 3.984, 6.329], [4.914, 6.746, 5.63], [4.778, 7.915, 10.22], [2.584, 7.462, 2.674], [9.215, 9.615, 7.492], [4.16, 0.967, 10.492]], "O": [[2.348, 7.915, 5.653], [8.883, 7.266, 2.543], [2.62, 0.491, 1.509], [0.82, 2.502, 1.929], [4.69, 8.993, 7.098], [11.122, 3.862, 8.703], [0.837, 0.361, 4.088], [0.956, 4.477, 0.089], [6.176, 11.14, 3.379], [9.739, 5.1, 5.6], [6.934, 5.52, 1.458], [0.128, 9.162, 8.703], [8.835, 10.865, 10.586], [3.569, 5.337, 10.599], [6.461, 8.525, 1.623], [0.34, 6.884, 3.952], [5.031, 5.621, 8.251], [7.932, 2.306, 6.104], [3.102, 2.818, 0.608], [0.086, 7.046, 6.869], [6.15, 3.015, 8.385], [0.131, 6.831, 1.24], [2.14, 10.516, 6.526], [0.372, 10.593, 11.052], [9.125, 7.773, 5.499], [4.422, 0.416, 7.943], [8.952, 7.085, 8.109], [7.504, 5.053, 8.94], [10.323, 4.693, 2.649], [3.193, 2.381, 3.2], [2.733, 9.638, 10.931], [9.688, 2.785, 0.497], [10.643, 0.667, 6.674], [3.107, 4.974, 2.287], [10.306, 2.607, 4.622], [7.098, 9.071, 4.392], [0.262, 6.759, 9.895], [1.245, 9.513, 2.333], [9.988, 10.444, 2.067], [1.921, 5.758, 8.475], [7.878, 3.787, 3.796], [7.839, 0.981, 8.597], [6.681, 0.999, 11.069], [11.231, 9.485, 5.032], [5.489, 4.066, 3.763], [1.862, 0.339, 9.018], [8.769, 0.146, 4.657], [3.391, 3.426, 8.119], [6.857, 6.446, 4.099], [4.356, 8.922, 3.585], [2.454, 8.501, 8.535], [6.626, 11.107, 6.489], [3.359, 4.321, 5.319], [9.744, 8.395, 11.173], [6.413, 10.201, 9.259], [5.408, 2.322, 5.95], [9.391, 5.853, 10.877], [2.548, 1.789, 6.267], [7.195, 7.297, 10.627], [6.585, 4.748, 6.374]], "Si": [[2.341, 2.055, 1.857], [10.516, 7.003, 11.161], [7.42, 0.118, 9.933], [6.313, 4.585, 7.965]]}}, "run_times": ["melt and quench on the learned potential PET-MAD-S 1.6 (with VASP's single points, to correct its pressure), 6 runs (100 to 103 atoms): 5,590 to 9,407 s each on 4 vCPUs (AMD EPYC).", "r²SCAN+rVV10 relaxation in VASP, 6 runs (100 to 103 atoms): 386 to 1,497 s each on 16 vCPUs (AMD EPYC, Intel Xeon).", "r²SCAN response to a field in VASP, 4 runs (100 to 103 atoms): 986 to 1,421 s each on 16 vCPUs (AMD EPYC, Intel Xeon).", "r²SCAN+rVV10 force constants in VASP, 4 runs (100 to 103 atoms): 567 to 692 s each on 16 vCPUs (AMD EPYC, Intel Xeon).", "r²SCAN+rVV10 elastic constants in VASP, 6 runs (100 to 103 atoms): 801 to 1,133 s each on 16 vCPUs (AMD EPYC, Intel Xeon).", "HSE06 levels in VASP, 4 runs (100 to 103 atoms): 134 to 257 s each on 16 vCPUs (AMD EPYC, Intel Xeon).", "r²SCAN optical spectrum in VASP, 4 runs (100 to 103 atoms): 571 to 704 s each on 16 vCPUs (AMD EPYC, Intel Xeon)."]}